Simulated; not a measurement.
{"material": "amorphous W₅₀B₃₇Si₈Ta₅", "nominal_atomic_percent": {"B": 37.0, "Si": 8.0, "Ta": 5.0, "W": 50.0}, "how_its_cells_were_made": "The learned potential PET-MAD-S 1.6 cooled 6 melts of about 100 atoms (starting temperature 4500 K) at 120 K/ps, with its pressure corrected to DFT's, to 45% of their starting temperature, and then to 300 K in a few ps. VASP, in r²SCAN at one k-point, without spin, then relaxed each glass's atoms and volume at 0 K. So fast a quench leaves more disorder than a real glass has, and the composition may really crystallise or unmix.", "cells": 6, "density": {"method": "The volume that VASP's r²SCAN gave after the learned potential's quench.", "known_error": "Against 31 measured amorphous metals it was 3% high on average, and its root-mean-square error in a change was 9%.", "g_per_cm3": 14.5}, "resistivity": {"method": "Calculated by the Kubo–Greenwood formula, in r²SCAN without spin, by our plane-wave PAW DFT code, at 500 eV on a shifted 3×3×3 mesh. The formula's delta function is broadened to a half-width of 0.1 eV at 1/e of its height. The cells' conductivities are averaged over the axes and then over the cells. The structure is VASP's relaxed one, with no thermal motion, so the temperature enters only by the Fermi function. Spin–orbit coupling, localisation beyond the cell, and a real sample's impurities, voids and surfaces are left out.", "known_error": "It narrowly missed our bar on 93 measured amorphous metals with under 40% of Mn, Fe and Co. It was about 10% low on average, and the root-mean-square error of the logarithm was 26% (32% among films), against 53% for one constant. By a split made afterwards, the 71 that are based on transition metals give 21% against 28%, with 83% of clearly different pairs in the right order, where our bar is 85%. All ten that measure over 300 µΩ cm came out at 0.4 to 0.7 of that. Only one of the 93 held nitrogen, and none was a boride or phosphide of an early transition metal.", "numerical_tests": "In tests on other cells, a 4×4×4 mesh moved seven resistivities by −2 to +7%. In PBEsol, 200 atoms moved three glasses' by about 1%, and raised a better conductor's by 19%. Our own sum on VASP's matrix elements agreed within 3% in three cells, in r²SCAN and PBEsol.", "cautions": ["Some of these results are doubtful; see the notes after them."], "at_300_k_microohm_cm": 177.0, "its_standard_error_over_the_cells": 10.0, "by_cell_microohm_cm": {"1": 181.0, "2": 225.0, "3": 164.0, "4": 164.0, "5": 167.0, "6": 171.0}, "at_other_broadenings_microohm_cm": {"0.05 eV": 186.0, "0.2 eV": 169.0, "0.4 eV": 166.0}, "notes_on_the_results": {"cautions": ["In cell 2, the program found no broadening at which the conductivity is level at 300 K.", "Among the checked alloys that were calculated at 100 to 200 µΩ cm, one constant did as well as this method (22%), so a small difference from another such alloy may not be real."]}}, "thermal_conductivity": {"method": "The electrons' part is from the same Kubo–Greenwood sums, in r²SCAN without spin, by our plane-wave PAW DFT code. The vibrations' part is by the harmonic theory of Allen and Feldman, in r²SCAN without spin, by our plane-wave PAW DFT code. That relaxed the atoms of cells 1 and 2 again, and found the force constants by perturbation theory, at 500 eV and Γ with the levels smeared by 0.2 eV. They were interpolated to 4×4×4 wavevectors, and the theory's delta function was given a standard deviation of 0.64 to 0.65 meV. The structure is frozen at every temperature. Anharmonicity and the long free paths of sound waves are left out.", "known_error": "It failed our check on 17 totals from laboratories, with a root-mean-square error of the logarithm of 44%, against 42% for a guess from one resistivity for all. Without one paper's three Fe–Sn films, whose values are indirect, those are 27 and 39%. By a split made afterwards, the seven non-magnetic ones, all bulk glasses of Zr or Pd, give 9 and 15%, but are too few to judge by. The electrons' part has the resistivity's error. In five non-magnetic glasses the vibrations' part was 0.4 to 0.8 of what the measured total leaves after the Wiedemann–Franz law. Only room temperature was compared.", "total_at_300_k_w_per_m_k": 4.64, "electrons_part_at_300_k_w_per_m_k": 4.16, "their_lorenz_number_v2_per_k2": 2.45e-08, "vibrations_part_at_300_k_w_per_m_k": 0.48, "total_by_temperature_w_per_m_k": {"100 K": 1.77, "150 K": 2.51, "200 K": 3.23, "250 K": 3.94, "300 K": 4.64, "400 K": 6.02, "500 K": 7.4, "600 K": 8.78}}, "thermopower": {"method": "The same Kubo–Greenwood sums, in r²SCAN without spin, by our plane-wave PAW DFT code.", "known_error": "It isn't converged in the mesh or the broadening, and halving or doubling that flipped its sign in about a third of 270 alloys. In three papers' nine glasses, eight of them based on Ca or Ga, its sign was right, and its root-mean-square error was 4 µV/K, against 6 for guessing zero. It didn't follow their changes with composition.", "at_300_k_microvolt_per_k": -3.3, "its_standard_error_over_the_cells": 2.0, "at_other_broadenings_microvolt_per_k": {"0.05 eV": -1.0, "0.2 eV": -2.2}}, "density_of_states": {"method": "Our sums over the same levels, in r²SCAN without spin, by our plane-wave PAW DFT code, each broadened by exp(−x²/s²) with s = 0.15 eV, and counting both spins.", "known_error": "It wasn't checked against measurements. A measured Sommerfeld coefficient is larger than the bare one, by the electrons' coupling to vibrations and spins.", "at_the_fermi_level_per_ev_and_atom": 0.39, "bare_sommerfeld_coefficient_mj_per_k2_and_mole_of_atoms": 0.92, "by_depth_below_the_fermi_level_per_ev_and_atom": {"0.5 eV": 0.42, "1 eV": 0.44, "1.5 eV": 0.52, "2 eV": 0.59, "2.5 eV": 0.66, "3 eV": 0.71, "3.5 eV": 0.72, "4 eV": 0.69, "4.5 eV": 0.65, "5 eV": 0.54, "5.5 eV": 0.45, "6 eV": 0.37, "6.5 eV": 0.32, "7 eV": 0.27, "7.5 eV": 0.22, "8 eV": 0.2}}, "thermodynamics": {"method": "Our harmonic sums over the modes of cells 1 and 2, in r²SCAN without spin, by our plane-wave PAW DFT code, at constant volume and with no part for electrons or spins.", "known_error": "They weren't checked against measurements. They leave out anharmonicity, expansion, the glass transition and the configurational entropy.", "heat_capacity_j_per_g_k": {"100 K": 0.101, "150 K": 0.134, "200 K": 0.157, "250 K": 0.174, "300 K": 0.187, "400 K": 0.203, "500 K": 0.212, "600 K": 0.218}, "vibrational_entropy_at_300_k_j_per_k_and_mole_of_atoms": 24.8, "zero_point_energy_mev_per_atom": 58.0}, "run_times": ["r²SCAN ground state and Kubo–Greenwood sums in our DFT code, 6 runs (100 atoms): 110 to 152 s each on 16 vCPUs (AMD EPYC).", "r²SCAN relaxation, perturbation theory and Allen–Feldman sums in our DFT code, 2 runs (100 atoms): 412 to 445 s each on 16 vCPUs (AMD EPYC)."]}